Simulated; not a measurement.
{"formula": "Ba3In4O9", "space_group": "R32", "property": "dielectric response", "method": {"name": "r²SCAN perturbation theory, at 0 K", "program": "dft", "known_error": "In our tests against measurements, in r²SCAN, electronic permittivities of main-group and closed-shell compounds were typically 4% too high (65 crystals)."}, "notes": ["The indices and the reflectance, at normal incidence, hold well below the gap and above the vibrations, and the polarisability is by Clausius and Mossotti's relation. A single permittivity is a mean over directions, and the single index and the reflectance follow from the mean electronic permittivity. The principal indices are listed lowest first, and the birefringence is their spread.", "Tensors have x along a and y in the plane of a and b, and a Born tensor is that of the atom at its site's listed position, with a row for each direction of the field. An element's sites are numbered in the structure's order.", "The listed frequencies are harmonic, at Γ and transverse, with each degenerate set given once, and a negative one is imaginary. Stability away from Γ wasn't calculated.", "The remaining notes are on the crystal's structure and ground state.", "The gap of an oxide of Zn, Cd, In or tetravalent Sn in r²SCAN is often half the real one."], "caution": "Some of these results are doubtful; see the notes after them.", "structure": {"cell": {"a": 5.91, "c": 24.476}, "sites": [["Ba", "3a", 0, 0, 0], ["Ba", "6c", 0, 0, 0.4196], ["In", "6c", 0, 0, 0.1593], ["In", "6c", 0, 0, 0.2822], ["O", "9d", 0.4595, 0, 0], ["O", "18f", 0.0129, 0.5396, 0.4434]], "relaxed_in": "r²SCAN", "starting_structure": "a calculated one, made by putting other elements into a structure from the Materials Project or the Crystallography Open Database and relaxing it with the learned potential PET-OMat"}, "values": {"static_permittivity": null, "electronic_permittivity": 4.31, "ionic_permittivity": null, "refractive_index": 2.07, "principal_refractive_indices": [2.059, 2.059, 2.107], "birefringence": 0.048, "reflectance_below_the_gap": 0.122, "electronic_polarisability_Å3_per_formula_unit": 30.9, "static_permittivity_tensor": null, "electronic_permittivity_tensor": [[4.24, 0, 0], [0, 4.24, 0], [0, 0, 4.44]], "born_charges_e": [{"site": "Ba1", "mean": 2.8, "tensor": [[2.96, 0, 0], [0, 2.96, 0], [0, 0, 2.49]]}, {"site": "Ba2", "mean": 2.7, "tensor": [[2.82, 0, 0], [0, 2.82, 0], [0, 0, 2.46]]}, {"site": "In1", "mean": 3.21, "tensor": [[3.1, 0.08, 0], [-0.08, 3.1, 0], [0, 0, 3.41]]}, {"site": "In2", "mean": 3.35, "tensor": [[3.18, 0.09, 0], [-0.09, 3.18, 0], [0, 0, 3.69]]}, {"site": "O1", "mean": -2.46, "tensor": [[-2.07, 0, 0], [0, -2.79, -0.2], [0, -0.26, -2.52]]}, {"site": "O2", "mean": -2.32, "tensor": [[-2.54, -0.33, 0.28], [-0.33, -2.08, 0.24], [0.19, 0.23, -2.34]]}], "infrared_active_frequencies_cm-1": [-25, 58, 75, 82, 109, 124, 135, 143, 150, 188, 226, 227, 239, 265, 289, 302, 315, 413, 442, 502, 536, 593, 675], "permittivity_that_each_adds": null, "other_optical_frequencies_cm-1": [114, 127, 161, 183, 239, 436, 629], "highest_polar_longitudinal_frequency_cm-1": 678}, "ground_state": {"method": "r²SCAN", "program": "dft", "energy_above_hull_meV_per_atom": 18, "magnetic_order": "none"}, "notes_on_the_results": {"notes": ["The static permittivity is too unsure to count as a result. A polar vibration, at 25i cm⁻¹, is too near zero to tell whether the crystal would distort, since for such a vibration a real frequency under 28 cm⁻¹ can't be told from an imaginary one. From the electrons and the real vibrations alone, the static permittivity would be 20.7 in the plane of a and b and 19.5 along c, with a mean of 20.3.", "The lowest optical vibration's kinetic energy is 73% O and 23% Ba, and the highest one's 98% O.", "By site, the lowest vibration's kinetic energy is 73% O2 and 23% Ba1."]}, "run_times": {"this_property": ["r²SCAN DFPT Γ-point phonons, permittivity and Born charges with their ground state (16 atoms, 108 k-points, further k-points of its own for the field's response): 36 s on 16 vCPUs (AMD EPYC)."]}}